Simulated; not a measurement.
{"formula": "Ga3AlSe4", "space_group": "P6_3mc", "property": "electronic permittivity and Born charges", "method": {"name": "HSE06 perturbation theory, with the ions held, on the structure from r²SCAN+rVV10", "program": "dft", "known_error": "In our tests of HSE06 on 19 crystals without moments, the electronic permittivity was typically 2% from the measured one, and at worst 35% too low."}, "notes": ["Those differ slightly, which adds to the error of any difference between the runs, and can by itself fail a check.", "The indices and the reflectance, at normal incidence, hold well below the gap and above the vibrations, and the polarisability is by Clausius and Mossotti's relation. A single permittivity is a mean over directions, and the single index and the reflectance follow from the mean electronic permittivity. The principal indices are listed lowest first, and the birefringence is their spread.", "Tensors have x along a and y in the plane of a and b, and a Born tensor is that of the atom at its site's listed position, with a row for each direction of the field. An element's sites are numbered in the structure's order.", "The structure's stability wasn't tested in HSE06.", "The remaining notes are on the crystal's structure and ground state.", "The gap in r²SCAN+rVV10 is typically 20 to 30% too narrow, by our tests."], "caution": "Some of these results are doubtful; see the notes after them.", "values": {"electronic_permittivity": 6.41, "refractive_index": 2.53, "principal_refractive_indices": [2.303, 2.638, 2.638], "birefringence": 0.334, "reflectance_below_the_gap": 0.188, "electronic_polarisability_Å3_per_formula_unit": 30.3, "electronic_permittivity_tensor": [[6.96, 0, 0], [0, 6.96, 0], [0, 0, 5.3]], "born_charges_e": [{"site": "Ga1", "mean": 1.79, "tensor": [[2.25, 0, 0], [0, 2.25, 0], [0, 0, 0.87]]}, {"site": "Ga2", "mean": 1.79, "tensor": [[2.25, 0, 0], [0, 2.25, 0], [0, 0, 0.88]]}, {"site": "Ga3", "mean": 1.71, "tensor": [[2.19, 0, 0], [0, 2.19, 0], [0, 0, 0.76]]}, {"site": "Al", "mean": 1.82, "tensor": [[2.18, 0, 0], [0, 2.18, 0], [0, 0, 1.12]]}, {"site": "Se1", "mean": -1.81, "tensor": [[-2.26, 0, 0], [0, -2.26, 0], [0, 0, -0.9]]}, {"site": "Se2", "mean": -1.72, "tensor": [[-2.09, 0, 0], [0, -2.09, 0], [0, 0, -0.98]]}, {"site": "Se3", "mean": -1.82, "tensor": [[-2.26, 0, 0], [0, -2.26, 0], [0, 0, -0.93]]}, {"site": "Se4", "mean": -1.77, "tensor": [[-2.25, 0, 0], [0, -2.25, 0], [0, 0, -0.83]]}]}, "structure": {"cell": {"a": 3.752, "c": 32.324}, "sites": [["Ga", "2a", 0, 0, 0], ["Ga", "2a", 0, 0, 0.0752], ["Ga", "2b", "1/3", "2/3", 0.2487], ["Al", "2b", "1/3", "2/3", 0.3257], ["Se", "2a", 0, 0, 0.2125], ["Se", "2a", 0, 0, 0.3607], ["Se", "2b", "1/3", "2/3", 0.464], ["Se", "2b", "1/3", "2/3", 0.6109]], "relaxed_in": "r²SCAN+rVV10", "starting_structure": "a calculated one, made by putting other elements into a structure from the Materials Project or the Crystallography Open Database and relaxing it with the learned potential PET-OMat"}, "ground_state": {"method": "r²SCAN+rVV10", "program": "dft", "energy_above_hull_meV_per_atom": 17, "magnetic_order": "none"}, "notes_on_the_results": {"notes": ["The field's k-mesh was a little too coarse. So HSE06's response is corrected by two thirds of the change that r²SCAN shows from that mesh to a converged one, since HSE06's electronic permittivity changed by about that share in our tests. Uncorrected, the mean electronic permittivity is 6.27.", "Where the gap without exact exchange is narrow or closed, as it is here, HSE06's electronic permittivity can be far off."]}, "run_times": {"this_property": ["HSE06 single point (16 atoms, 25 k-points): 24 s on 16 vCPUs (AMD EPYC).", "HSE06 DFPT permittivity and Born charges with their ground state (16 atoms, 25 k-points): 8.7 min on 32 vCPUs (AMD EPYC).", "r²SCAN DFPT permittivity and Born charges with their ground state (16 atoms, 25 k-points): 90 s on 16 vCPUs (AMD EPYC).", "r²SCAN DFPT permittivity and Born charges with their ground state (16 atoms, 49 k-points, 200-point k-mesh for the density and further k-points of its own for the field's response): 48 s on 16 vCPUs (AMD EPYC).", "Together these used 5.3 vCPU-hours."]}}